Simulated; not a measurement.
{"formula": "AmP", "space_group": "Fm-3m", "property": "Bader charges", "method": {"name": "r²SCAN, with Bader's analysis of the density", "program": "our DFT code", "known_error": "In our tests on over 100 crystals, our DFT code's and VASP's mean charges of an element differed by 0.01 e in the median, and by about 0.3 e at most, in perchlorates, where our DFT code's match a calculation with all the electrons."}, "notes": ["A Bader charge is not an oxidation state: in a salt it's usually smaller, and in an alloy it also counts how the atoms share the space.", "Our own script averages the atoms' charges, and gives any maximum of the density on a bond between two like atoms of a non-metal or metalloid to those atoms.", "Electrons between the atoms, as in an electride, count as an atom's unless the density has a maximum there.", "The values leave out spin–orbit coupling.", "The remaining notes are on the crystal's structure and ground state.", "Nearly all the compounds of Am from which the hull is built are copies of like elements' compounds, so a missing competing phase is likelier than usual.", "A partly filled 5f shell has several states in r²SCAN, and a calculation can end in one that is up to 0.1 eV per atom above the lowest, with another gap and another ranking of the magnetic orders. In our tests, r²SCAN's volumes for metals with moments on americium ran from 4 to 15% too large. In our tests against measurement, r²SCAN bound trivalent americium too weakly, by about 0.8 eV for each Am atom, and tetravalent by 0.4. So it can make americium divalent where it really isn't.", "The ground state's moments on americium are the spins alone, without the orbital moments that spin–orbit coupling brings. In trivalent americium, the usual kind, the orbital moment cancels the spin, so americium may really have no moment.", "DFT can miss strong correlation in the 5f bands of americium, so the real states at the Fermi level may be quite different.", "r²SCAN can give a metal moments that are too large, or that the real one lacks, and can choose the wrong order."], "caution": "The crystal's structure or ground state is in some doubt; see the notes after the results.", "structure": {"cell": {"a": 5.781}, "sites": [["Am", "4a", 0, 0, 0], ["P", "4b", 0.5, 0.5, 0.5]], "relaxed_in": "r²SCAN", "starting_structure": "a measured one from the Crystallography Open Database"}, "values": {"mean_charges_e": {"Am": 1.5, "P": -1.5}, "mean_basin_volumes_Å3": {"Am": 20.9, "P": 27.4}}, "ground_state": {"method": "r²SCAN", "program": "our DFT code", "energy_above_hull_meV_per_atom": 0, "magnetic_order": "ferromagnetic"}, "notes_on_the_results": {"notes": ["The remaining notes are on the crystal's structure and ground state.", "Spin–orbit coupling takes the ground state's density of states at the Fermi level from 1.26 to 1.98 per eV per atom. So large a change may come from a sharp peak, and is then unreliable."]}, "run_times": {"this_property": ["Our DFT code, r²SCAN single point with Bader charges (2 atoms, 16×16×16 k-mesh, spin-polarised): 15 s on 4 vCPUs (AMD EPYC)."]}}